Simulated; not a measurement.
{"formula": "YCr2B6", "space_group": "Immm", "property": "relaxed structure and formation energy", "method": {"name": "r²SCAN", "program": "dft", "known_error": "On magnetic metals in our tests, it missed measured formation enthalpies by 0.08 eV per atom and volumes by 2% on average. Its competing phases and elements may have used any of our builds. Put on one zero, their energies agreed within 0.13 meV per atom in nine of ten, but about one magnetic run in fifty ended in another state."}, "notes": ["A learned potential took the relaxation's first steps, and DFT finished it. No distortion of lower symmetry was looked for, except any that an order of spins or orbitals brings, so the crystal may be unstable against one.", "The hull is built from a list of measured and predicted phases of these elements, in the same method. Most of those were relaxed by a learned potential and then loosely by DFT, which in a few left the potential's cell as it was.", "In our tests the cohesive energies of 22 transition metals missed by 0.4 eV per atom on average, and a compound carries its elements' errors in proportion.", "The states at the Fermi level are averaged over about 0.1 eV.", "A label such as B1 counts that element's sites, in the structure's order.", "Our list of phases has no other structure of this formula, so none was compared.", "r²SCAN puts the magnetic metals Cr, Fe and Co too low in energy beside many of their compounds, so one that has been made can seem unstable, most of all where that element is among its competing phases. In our tests, the formation energies of CoSb, Co₂P, Zr₂Co, HfCo₂, FeGe, FeSi and Cr₃Si lay about 0.1 to 0.2 eV per atom above measured ones, but those of Pt's alloys with Cr or Fe (CrPt₃, FePt, FePt₃ and Fe₃Pt) lay about as far below.", "r²SCAN can give a metal moments that are too large, or that the real one lacks, and can choose the wrong order."], "values": {"formation_energy_eV_per_atom": -0.551, "energy_above_hull_meV_per_atom": 33, "cohesive_energy_eV_per_atom": 5.91, "band_gap_eV": 0.0, "states_at_fermi_level_per_eV_per_atom": 0.33, "unenhanced_sommerfeld_coefficient_mJ_per_K2_per_mol_of_atoms": 0.78, "density_g_per_cm3": 5.17, "volume_Å3_per_atom": 9.19, "magnetic_order": "antiferromagnetic", "kind_of_order_is_decided_in_this_method": true, "net_moment_μB_per_formula_unit": 0.0, "dimensions_of_bonding": 3, "is_polar": false, "nearest_neighbours_Å": {"B–B": 1.73, "Cr–B": 2.11, "Y–B": 2.79}, "neighbours": {"Y": "16 B (4 at 2.79, 8 at 2.81 and 4 at 2.95 Å), 2 Y at 3.08 Å and 4 Cr at 3.24 Å", "Cr": "10 B (2 at 2.11, 4 at 2.20 and 4 at 2.21 Å), 1 Cr at 2.55 Å and 2 Y at 3.24 Å [2 more Cr at 3.08 Å]", "B1": "3 B (2 at 1.73 and 1 at 1.85 Å), 4 Cr at 2.20 Å and 2 Y at 2.79 Å", "B2": "3 B (1 at 1.73 and 2 at 1.78 Å), 3 Cr (1 at 2.11 and 2 at 2.21 Å) and 3 Y (2 at 2.81 and 1 at 2.95 Å)"}, "lowest_mixture_of_other_formulas": [{"formula": "YCrB4", "space_group": "Pbam", "share_of_atoms": 0.667, "formation_energy_eV_per_atom": -0.701, "structure_is_from": "the Materials Project"}, {"formula": "CrB2", "space_group": "P6/mmm", "share_of_atoms": 0.333, "formation_energy_eV_per_atom": -0.351, "structure_is_from": "the Materials Project"}], "energy_above_that_mixture_meV_per_atom": 33}, "structure": {"cell": {"a": 3.081, "b": 6.504, "c": 8.257}, "sites": [["Y", "2a", 0, 0, 0], ["Cr", "4j", 0.5, 0, 0.3458], ["B", "4h", 0, 0.1425, 0.5], ["B", "8l", 0, 0.2376, 0.3037]], "relaxed_in": "r²SCAN", "before_relaxation": {"source": "a calculated one from the Open Quantum Materials Database", "space_group": "Immm", "cell": {"a": 3.075, "b": 6.482, "c": 8.275}, "sites": [["Y", "2a", 0, 0, 0], ["Cr", "4j", 0.5, 0, 0.3456], ["B", "4h", 0, 0.1416, 0.5], ["B", "8l", 0, 0.2376, 0.3033]]}}, "notes_on_the_results": {"notes": ["The formation energy is relative to hcp Y (ferromagnetic in r²SCAN, unlike the real metal; the moments lower that metal by about 40 meV per Y atom), antiferromagnetic bcc Cr and α-rhombohedral B.", "The relaxed crystal is itself among the listed phases, one built by analogy."]}, "run_times": {"relaxation_and_ground_state": ["The learned potential PET-OMat, first guess at the structure, which DFT may not use (9 atoms): 16 s on 4 vCPUs (AMD EPYC).", "r²SCAN single point, 8 runs (9 atoms): from 7 s (432 k-points, light settings) to 18 s (384 k-points, spin-polarised, light settings) on 4 vCPUs (AMD EPYC), summing to 93 s.", "r²SCAN single point, 12 runs (spin-polarised): from 7 s (18 atoms, 216 k-points, light settings) to 23 s (18 atoms, 576 k-points) on 16 vCPUs (AMD EPYC), summing to 2.4 min.", "r²SCAN relaxation, 8 runs (spin-polarised): from 11 s (9 atoms, 540 k-points, 6 steps) to 25 s (18 atoms, 294 k-points, 6 steps) on 16 vCPUs (AMD EPYC), summing to 2.2 min.", "r²SCAN single point (9 atoms, 432 k-points, spin-polarised, light settings): 97 s on 4 vCPUs (AMD EPYC).", "r²SCAN single point, 3 runs (18 atoms, spin-polarised, light settings): from 36 s to 63 s (both of those: 288 k-points) on 16 vCPUs (AMD EPYC), summing to 2.5 min.", "r²SCAN single point with band energies (18 atoms, 576 k-points, bands at 375 k-points, spin-polarised): 44 s on 16 vCPUs (AMD EPYC).", "Together these used 2.3 vCPU-hours."]}}